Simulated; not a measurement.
{"title": "Later ligand exchange, on hydroxylated hexagonal La₂O₃(0001), with 10.0 OH per nm²: first AlCl₃ monomer binds at O–H and loses Cl as HCl; and in this step the grafted group loses Cl as HCl to another O–H", "sort": "later ligand exchange", "process": "Steps of this sort occur in a precursor's half-cycle of atomic layer deposition. These molecules and this surface are one of many combinations that were calculated for comparison, and need not be a working process.", "equation": "O–H* + O–AlCl₂* → (O)₂AlCl* + HCl", "notation": "A star marks what is bound to the surface. The atoms before a grafted atom count the surface's hydrogens that its ligands have taken, and it may be bonded to more.", "surface": "hydroxylated hexagonal La₂O₃(0001), with 10.0 OH per nm², carrying the product of O–H* + AlCl₃ → O–AlCl₂* + HCl. Its Al atom is bonded to one O and one OH of the face's own", "molecules": ["AlCl₃, aluminium trichloride", "HCl, hydrogen chloride"], "series": [{"series": "on several surfaces: first AlCl₃ monomer binds at X–H and loses Cl as HCl; and in this step the grafted group loses Cl as HCl to another X–H", "what_changes": "the surface", "here": "hydroxylated hexagonal La₂O₃(0001), with 10.0 OH per nm²"}, {"series": "on hydroxylated hexagonal La₂O₃(0001), with 10.0 OH per nm²: first AlL₃ binds at O–H and loses L as HL; and in this step the grafted group loses L as HL to another O–H", "what_changes": "the ligand L", "here": "Cl"}, {"series": "on hydroxylated hexagonal La₂O₃(0001), with 10.0 OH per nm²: AlCl₃ monomer loses one Cl after another, the first as it arrives from the gas", "what_changes": "the number of ligands already lost", "here": 1}], "method": {"slab": "The slab was cut from the bulk crystal, with 2 layers of five planes, of which the lowest is held. Water was split on it, at places that were sought with the learned potential PET-MAD and ranked in r²SCAN+rVV10. Its top layer is an oxyhydroxide, with one OH in twelve buried. Its back is bare and relaxed. The cell has r²SCAN+rVV10's own lattice constants. The ending has many forms. This is the lowest that a search found in this cell, and an adsorbate may bring about a lower one. For this record DFT relaxed all but the 45 held atoms of the slab's 110 (AlLa₃₆H₁₁O₆₀Cl₂), in a periodic cell of 11.79 by 11.79 Å at 120° (1.20 nm²) that is 27.5 Å high.", "dft": "Plane-wave PAW DFT in our DFT code, with a cutoff of 540 eV (around which the plane waves fade out), the Γ point alone, Gaussian smearing of 0.01 eV and a dipole correction. Each gas is one molecule in a box, at the same cutoff. Structures were converged on r²SCAN+rVV10's own forces, to 0.03 eV/Å unless a doubt says otherwise, by our optimiser, in which a learned potential only chooses the next point. Each energy is then a single point with a search for lower electronic states, magnetic ones included. The values in HSE06-D3(BJ), rev-vdW-DF2, RPBE and ωB97M-V are such single points on r²SCAN+rVV10's structures, and not those methods' own minima or saddles. RPBE has no dispersion term, so can put a state that dispersion binds, as it does a large adsorbed molecule, far too high.", "search": "Paths were searched with the potential PET-MAD (PET-MAD-S 1.6, learned from r²SCAN without spin), with D3(BJ) added. From 18 choices of reacting atoms it relaxed 199 poses with the bonds half made, tried to climb from 39 of them to saddles, and drove the bonds from 20 other starts, and found 6 paths, repeats included. The choices were of these sorts: at an OH bonded to one Al and two La, with that group's own hydrogen; at an OH bonded to three La, with that group's own hydrogen; at an OH bonded to one Al and two La, with the proton of a neighbour, an OH bonded to three La; at an OH bonded to three La, with the proton of a neighbour, an OH bonded to three La. A second learned potential made 161 further searches for saddles. 5 of the lowest paths were then tried in DFT. The record gives one that runs downhill from the gas if there is one, and otherwise the lowest, preferring those without side reactions. Each saddle has a negative curvature in DFT, and was followed down on both sides. A lower path, or another reaction altogether, may exist.", "zero_point_terms": "They are harmonic, from the vibrations of 8 atoms at and around the reacting bonds, with all the others held. Each is for r²SCAN+rVV10's own states, and needn't suit a method whose value is between others. ", "warnings": "The optimiser's points go through the program's interface for dynamics, which can warn of a trajectory's energy whenever the search jumps to an unrelated structure. A real change of electronic state at a given structure shows against its single point, and is then listed as a doubt."}, "known_errors": ["This sort of step missed our check against measurements. Against 4 measured apparent activation energies, of silanes with silica's OH and of water with Al–CH₃, with zero-point terms added, r²SCAN+rVV10 was off by 0.27 eV on average (31% of their mean size), and too low in 2. On the same structures the error was 0.26 eV (30%) in HSE06-D3(BJ), 0.28 eV (33%) in rev-vdW-DF2, 0.48 eV (56%) in RPBE. Of 5 differences over 0.3 eV between those cases, r²SCAN+rVV10 had the right sign in 3, and was off by 0.45 eV (55%) on average. One reference was measured in supercritical CO₂, and one is our slope through two measured rates. No barrier of a metal precursor, or on a nitride, was checked. As a rough test of energies, one molecule's ligand exchanges in r²SCAN+rVV10 released this share of a whole cycle's measured heat, which includes the film's condensation: 72% for Al₂O₃.", "In 97 random steps of this kind, searched with one potential, a second search with twice the tries found a path more than 0.1 eV lower, or one with no barrier, in 16, where barriers averaged 0.9 eV. Three slower ones hadn't ended, and neither search can find a mechanism that wasn't among its routes.", "On our structures, mostly of non-metals, VASP's single points repeated 133 of r²SCAN+rVV10's barriers to 0.008 eV on average (1% of their mean size), and 159 reaction energies to 0.012 eV (1%). A finer k-mesh moved such values by under 0.01 eV on average (under 1%), and by 0.17 eV at most.", "Energies are electronic ones, extrapolated to no smearing, with no zero-point, thermal or entropy terms and no spin–orbit coupling. They hold for this slab and coverage, and the slab's size wasn't varied for this case."], "reacting_bonds": {"site_and_mechanism": "at an OH bonded to one Al and two La, with that group's own hydrogen", "bonds_to_form": ["H96–Cl110"], "bonds_to_break": ["O93–H96"], "bonds_free_to_break_or_stay": ["Al108–Cl110"]}, "outcome": "Two saddles were found on the path. After that the atoms had to be dragged into the product's bonding, and fell out of it when they were let go, so the path's end is no minimum. The path's end lies 1.09 eV above saddle 1, so the whole step needs more than its barrier. The path's largest rise is from intermediate 2 to the products apart.", "values": [{"quantity": "barrier, for a part of the step", "definition": "The energy of saddle 1 less that of the surface before the step. It's the path's largest rise from a minimum to a later saddle.", "eV": {"r²SCAN+rVV10": 0.26, "HSE06-D3(BJ)": 0.25, "rev-vdW-DF2": 0.26, "RPBE": 0.31, "ωB97M-V": 0.25}, "agreement": "The slab's 4 methods with dispersion span 0.01 eV, or 4% of r²SCAN+rVV10's value.", "zero_point_term_to_add_eV": {"r²SCAN+rVV10": 0.0}}, {"quantity": "largest rise", "definition": "Each method's own largest rise from one state to a later one, between the reactants and the products, among the states that it calculated. In r²SCAN+rVV10 it's from intermediate 2 to the products apart.", "eV": {"r²SCAN+rVV10": 2.22, "HSE06-D3(BJ)": 2.34, "rev-vdW-DF2": 2.02, "RPBE": 1.52, "ωB97M-V": 2.19}, "agreement": "The slab's 4 methods with dispersion span 0.32 eV, or 14% of r²SCAN+rVV10's value.", "zero_point_term_to_add_eV": {"r²SCAN+rVV10": -0.15}}, {"quantity": "reaction energy"}], "notes": ["Where two minima follow each other on the path, the saddle between them wasn't located. They can differ in conformation or in bonding.", "A separate search over sites and conformers found no product of this equation alone that lies more than 0.05 eV below this path's.", "No rate is given, since the barrier or the vibrations that were calculated don't support one."], "states": {"about": "All of these are r²SCAN+rVV10's, unless a key names another method. An atom's number is its place in the cell, and a bonded neighbour is any atom within about 1.3 times the sum of the covalent radii, which at a saddle can be a mere contact. Energies count from the surface before the step, with any arriving gas far away. An imaginary wavenumber is from DFT's curvature along a direction that the optimiser's model gave, so its size is a lower limit. Stiff vibrations are the harmonic ones above 1300 cm⁻¹, of the atoms around the reacting bonds alone. A slab's gap and edges are those of the whole thin slab at its k-points, surface states and underside included, so they aren't the material's own. Where a molecule has no bound empty level, its LUMO is a state of its box. The dipole is the whole cell's, and is positive where its positive end is on top.", "in_order": [{"state": "the surface before the step", "is": "a minimum", "energy_eV": 0.0, "lengths_Å": {"H96–Cl110": 3.13, "O93–H96": 0.96, "Al108–Cl110": 2.19}, "stiff_vibrations_per_cm": [3814], "bonded_neighbours_Å": {"O93": "H96 0.96, Al108 1.79, La74 2.64, La78 2.82", "H96": "O93 0.96", "Al108": "O100 1.71, O93 1.79, Cl109 2.15, Cl110 2.19", "Cl110": "Al108 2.19"}, "bader_charges_e": {"O93": -1.43, "H96": 0.58, "Al108": 2.52, "Cl110": -0.85}, "gap_eV": {"r²SCAN+rVV10": 4.08, "HSE06-D3(BJ)": 4.82}, "band_edges_from_the_vacuum_eV": {"r²SCAN+rVV10": {"highest_filled": -5.78, "lowest_empty": -1.7}, "HSE06-D3(BJ)": {"highest_filled": -6.42, "lowest_empty": -1.6}}, "dipole_e_Å": -0.11}, {"state": "the path's start", "is": "a minimum", "energy_eV": 0.0, "lengths_Å": {"H96–Cl110": 3.12, "O93–H96": 0.96, "Al108–Cl110": 2.19}}, {"state": "saddle 1", "is": "a saddle", "energy_eV": 0.26, "lengths_Å": {"H96–Cl110": 2.61, "O93–H96": 0.96, "Al108–Cl110": 2.33}, "angles_deg": {"O93–H96–Cl110": 100, "Al108–Cl110–H96": 56}, "imaginary_wavenumber_per_cm": 163, "stiff_vibrations_per_cm": [3819], "bonded_neighbours_Å": {"O93": "H96 0.96, Al108 1.80, La74 2.52, La78 2.90", "H96": "O93 0.96", "Al108": "O100 1.72, O93 1.80, O88 2.39, Cl109 2.16, Cl110 2.33", "Cl110": "Al108 2.33"}, "bader_charges_e": {"O93": -1.42, "H96": 0.58, "Al108": 2.53, "Cl110": -0.84}, "gap_eV": {"r²SCAN+rVV10": 4.19, "HSE06-D3(BJ)": 4.97}, "dipole_e_Å": -0.31, "other_bonds_since_the_reactants": "O88–Al108 formed"}, {"state": "intermediate 1", "is": "a minimum", "energy_eV": -0.04, "lengths_Å": {"H96–Cl110": 2.35, "O93–H96": 0.97, "Al108–Cl110": 3.38}, "stiff_vibrations_per_cm": [3617], "bonded_neighbours_Å": {"O93": "H96 0.97, Al108 1.80, La74 2.58, La78 2.86", "H96": "O93 0.97", "Al108": "O100 1.73, O93 1.80, O88 1.83, Cl109 2.12", "Cl110": "La78 3.28"}, "bader_charges_e": {"O93": -1.45, "H96": 0.6, "Al108": 2.54, "Cl110": -0.78}, "gap_eV": {"r²SCAN+rVV10": 4.22, "HSE06-D3(BJ)": 5.14}, "dipole_e_Å": -0.52, "other_bonds_since_the_reactants": "La78–Cl110 and O88–Al108 formed, and La74–O88 parted"}, {"state": "saddle 2", "is": "a saddle", "energy_eV": 0.03, "lengths_Å": {"H96–Cl110": 2.11, "O93–H96": 0.99, "Al108–Cl110": 3.67}, "angles_deg": {"O93–H96–Cl110": 153, "Al108–Cl110–H96": 36}, "imaginary_wavenumber_per_cm": 50, "stiff_vibrations_per_cm": [3266], "bonded_neighbours_Å": {"O93": "H96 0.99, Al108 1.79, La74 2.57, La78 2.85", "H96": "O93 0.99", "Al108": "O100 1.73, O93 1.79, O88 1.83, Cl109 2.12", "Cl110": "none"}, "bader_charges_e": {"O93": -1.48, "H96": 0.61, "Al108": 2.54, "Cl110": -0.79}, "gap_eV": {"r²SCAN+rVV10": 4.21, "HSE06-D3(BJ)": 5.15}, "dipole_e_Å": -0.61, "other_bonds_since_the_reactants": "O88–Al108 formed, and La74–O88 parted"}, {"state": "intermediate 2", "is": "a minimum", "energy_eV": -0.64, "lengths_Å": {"H96–Cl110": 2.17, "O93–H96": 0.98, "Al108–Cl110": 4.55}, "stiff_vibrations_per_cm": [3428], "bonded_neighbours_Å": {"O93": "H96 0.98, Al108 1.79, La74 2.58, La78 2.76", "H96": "O93 0.98", "Al108": "O100 1.72, O93 1.79, O88 1.81, Cl109 2.12", "Cl110": "La81 3.04"}, "bader_charges_e": {"O93": -1.47, "H96": 0.62, "Al108": 2.54, "Cl110": -0.78}, "gap_eV": {"r²SCAN+rVV10": 4.2, "HSE06-D3(BJ)": 5.04}, "dipole_e_Å": -0.42, "other_bonds_since_the_reactants": "La81–Cl110 and O88–Al108 formed, and La74–O88 and La76–O88 parted"}, {"state": "the path's end", "is": "no minimum, but the point to which the atoms were dragged", "energy_eV": 1.35, "lengths_Å": {"H96–Cl110": 1.29, "O93–H96": 4.35, "Al108–Cl110": 5.3}, "other_bonds_since_the_reactants": "O88–Al108 formed, and La76–O88 parted"}, {"state": "the surface after the step", "is": "a minimum", "bonded_neighbours_Å": {"O93": "Al108 1.74, La74 2.39, La78 2.48", "Al108": "O93 1.74, O100 1.74, O88 1.84, Cl109 2.15"}, "bader_charges_e": {"O93": -1.54, "Al108": 2.53}, "gap_eV": {"r²SCAN+rVV10": 4.07, "HSE06-D3(BJ)": 4.78}, "band_edges_from_the_vacuum_eV": {"r²SCAN+rVV10": {"highest_filled": -5.71, "lowest_empty": -1.64}, "HSE06-D3(BJ)": {"highest_filled": -6.35, "lowest_empty": -1.57}}, "dipole_e_Å": -0.05, "other_bonds_since_the_reactants": "O88–Al108 formed, and La76–O88 parted"}, {"state": "the leaving gas", "is": "a molecule of HCl", "lengths_Å": {"H96–Cl110": 1.28}, "stiff_vibrations_per_cm": [2971], "bonded_neighbours_Å": {"H96": "Cl110 1.28", "Cl110": "H96 1.28"}, "bader_charges_e": {"H96": 0.29, "Cl110": -0.29}, "homo_lumo_gap_eV": {"r²SCAN+rVV10": 7.77, "HSE06-D3(BJ)": 8.29}}]}, "structures": {"about": "Positions in Å of the reacting groups and the atoms that hold them, with the vacuum along +z. The slab is periodic in its plane, so two bonded atoms may be printed a cell apart. The minima and saddles are r²SCAN+rVV10's.", "the path's start": "La74 1.98 7.98 15.93; La78 -0.02 11.02 15.61; O88 -0.02 6.88 17.25; O93 1.13 9.64 17.80; H96 1.92 10.06 18.14; O100 -1.51 9.95 17.31; Al108 -0.44 9.86 18.64; Cl109 -0.85 8.34 20.10; Cl110 -0.20 11.81 19.62", "saddle 1": "La74 2.08 8.01 15.85; La78 -0.03 10.98 15.68; O88 -0.14 7.20 17.41; O93 1.30 9.47 17.76; H96 1.82 10.16 18.17; O100 -1.47 9.79 17.26; Al108 -0.35 9.33 18.48; Cl109 -0.91 8.15 20.19; Cl110 -0.07 11.42 19.45", "saddle 2": "La74 2.19 8.07 15.78; La78 -0.03 10.96 15.82; O88 -0.43 7.09 17.68; O93 1.25 9.36 17.80; H96 1.52 10.13 18.35; O100 -1.46 9.70 17.35; Al108 -0.36 8.80 18.34; Cl109 -0.74 8.58 20.41; Cl110 1.18 12.00 19.26", "the surface after the step": "La74 2.15 8.07 15.81; La78 0.00 10.93 15.79; O88 -0.03 7.16 17.64; O93 1.35 9.64 17.41; O100 -1.38 9.65 17.41; Al108 -0.02 8.91 18.19; Cl109 -0.03 8.79 20.34"}, "run_times": ["search for the lowest product with the learned potential PET-MAD and D3(BJ), 2 runs (110 to 112 atoms): 325 to 582 s each on 16 vCPUs (AMD EPYC, Intel Xeon).", "first guesses at the step's saddles with the learned potential PET-MAD and D3(BJ), 2 runs (110 to 112 atoms): 350 to 463 s each on 16 vCPUs (AMD EPYC).", "relaxations with a learned potential, and not DFT, 2 runs (108 to 110 atoms): 7 to 43 s each on one shared H100.", "checks of the proposed structures with the learned potential PET-MAD and D3(BJ), 3 runs (110 to 112 atoms): 52 to 76 s each on 8 vCPUs (AMD EPYC, Intel Xeon).", "r²SCAN+rVV10 relaxation in our DFT code, with the learned potential PET-MAD choosing the steps, 11 runs (108 to 110 atoms): 59 to 191 s each on 16 vCPUs (AMD EPYC, Intel Xeon).", "r²SCAN+rVV10 single point in our DFT code, with a search for lower electronic states, 18 runs (108 to 110 atoms): 66 to 403 s each on 16 vCPUs (AMD EPYC, Intel Xeon).", "r²SCAN+rVV10 relaxation of a molecule in our DFT code, with the learned potential PET-MAD choosing the steps, 2 runs (2 to 4 atoms): 12 to 16 s each on 8 vCPUs (AMD EPYC).", "r²SCAN+rVV10 single point of a molecule in our DFT code, with a search for lower electronic states, 2 runs (2 to 4 atoms): 15 to 17 s each on 8 vCPUs (AMD EPYC).", "search for the step's paths with the learned potential PET-MAD and D3(BJ) (110 atoms): 5,242 s on 16 vCPUs (AMD EPYC).", "searches for saddles and their ends with a learned potential, and not DFT, 3 runs (110 atoms): 15 to 292 s each on one shared H100.", "turning groups about their bonds, with no energies: 2 s on 4 vCPUs (AMD EPYC).", "r²SCAN+rVV10 search for saddles and their ends in our DFT code, with the learned potential PET-MAD choosing the steps (110 atoms): 3,538 s on 16 vCPUs (AMD EPYC).", "rev-vdW-DF2 single point of a molecule in our DFT code, with a search for lower electronic states (2 atoms): 14 s on 8 vCPUs (AMD EPYC).", "RPBE single point of a molecule in our DFT code, with a search for lower electronic states (2 atoms): 8 s on 8 vCPUs (AMD EPYC).", "HSE06-D3(BJ) single point of a molecule in our DFT code, with a search for lower electronic states (2 atoms): 11 s on 8 vCPUs (AMD EPYC).", "ωB97M-V single point of a molecule in our DFT code, with a search for lower electronic states (2 atoms): 37 s on 8 vCPUs (AMD EPYC).", "rev-vdW-DF2 single point in our DFT code, with a search for lower electronic states (110 atoms): 91 s on 16 vCPUs (Intel Xeon).", "RPBE single point in our DFT code, with a search for lower electronic states (110 atoms): 107 s on 16 vCPUs (Intel Xeon).", "HSE06-D3(BJ) single point in our DFT code, with a search for lower electronic states (110 atoms): 342 s on 16 vCPUs (Intel Xeon 6975P-C).", "ωB97M-V single point in our DFT code, with a search for lower electronic states (110 atoms): 3,181 s on 16 vCPUs (Intel Xeon).", "rev-vdW-DF2 single points on 5 structures in our DFT code, with a search for lower electronic states (110 atoms): 820 s on 16 vCPUs (Intel Xeon).", "RPBE single points on 5 structures in our DFT code, with a search for lower electronic states (110 atoms): 200 s on 16 vCPUs (AMD EPYC).", "HSE06-D3(BJ) single points on 5 structures in our DFT code, with a search for lower electronic states (110 atoms): 157 s on one H100.", "ωB97M-V single points on 5 structures in our DFT code, with a search for lower electronic states (110 atoms): 173 s on one H100.", "r²SCAN+rVV10 force constants by finite differences in our DFT code, 6 runs (108 to 110 atoms): 412 to 1,647 s each on 16 vCPUs (AMD EPYC, Intel Xeon).", "r²SCAN+rVV10 force constants by finite differences in our DFT code (2 atoms): 28 s on 8 vCPUs (AMD EPYC)."]}